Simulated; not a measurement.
{"material": "amorphous Ta₅₅Si₄₅ oxide", "family": "amorphous high-κ oxides", "design": {"base": "Ta", "second": "Si", "second_percent": 45, "third": null, "third_percent": 0, "fourth": null, "fourth_percent": 0, "nitrogen": 0}, "nominal_atomic_percent": {"O": 69.47, "Si": 13.74, "Ta": 16.79}, "method": "One cell of this glass, which learned potentials quenched from the melt and DFT then relaxed. One cell's values scatter about the glass's. Springs kept the hot anions from pairing. So fast a quench leaves more disorder than a real glass has, and the composition may really crystallise or unmix. VASP then calculated the cells in r²SCAN+rVV10 at one k-point, without spin. A cell counts as relaxed if no force is over 0.15 eV/Å. A learned potential proposes how the ions follow a strain or a field, and directions in which it slides are pinned. That can leave one cell's modulus a fifth too high. The moduli are Voigt's averages, an upper bound. Neighbours are counted within 1.32 times the cation's usual distance to its three nearest anions, and their means are over the cations. The mean bond length averages each kind of bond's median. The formation energy is from the elements' crystals and molecules, whose runs had their own cutoff and k-meshes, with no correction. The electrons' responses are plain r²SCAN's. The spectrum is of independent electrons on a finer mesh, with the empty bands raised by HSE06's shift. Tauc's line is fitted where α is 30,000 to 200,000 per cm, and no gap is given where it ends well below the cells' lowest transitions. The index is at 633 nm, from ε∞ in a finite field, with that spectrum's dispersion.", "check_against_measurements": {"summary": "Against measurements on dense films and bulk glasses of oxides and oxynitrides, this method's mean error, and its root-mean-square error in a change, were: density 1% low and 5% (45 cases); Young's modulus 18% low and 21% (29 cases); index 1% high and 3% (34 cases); dielectric constant κ 3% low and 37% (76 cases); Tauc gap 13% low and 23% (31 cases, and 1 with no value). Over amorphous materials of all sorts, they were 1% high and 2% for 50 bond lengths, and 1% high and 13% for 53 coordination numbers. No formation energy or thermal conductivity was compared.", "properties": {"density": {"bar": "met", "least_change_taken_as_resolved": "12%"}, "Young's modulus": {"bar": "missed, with an error in a change of 21% (23% among films), against a bar of 11% and 64% for predicting no change", "least_change_taken_as_resolved": "26%"}, "refractive index": {"bar": "missed, with an error in a change of 4.1% among films, against a bar of 3.5% and 19% for predicting no change", "least_change_taken_as_resolved": "7%"}, "dielectric constant κ": {"bar": "missed, with an error in a change of 37% (45% among films), against a bar of 15% and 90% for predicting no change", "least_change_taken_as_resolved": "57%"}, "Tauc gap": {"bar": "missed, with an error in a change of 23%, against a bar of 9% and 39% for predicting no change", "least_change_taken_as_resolved": "26%"}, "mean bond length": {"bar": "missed, with an error in a change of 2.7% among films, against a bar of 2% and 22% for predicting no change", "least_change_taken_as_resolved": "4%"}, "mean coordination number": {"bar": "missed, with an error in a change of 13% (15% among films), against a bar of 10% and 69% for predicting no change", "least_change_taken_as_resolved": "17%"}}}, "atoms_in_the_cell": {"O": 71, "Si": 13, "Ta": 18}, "density_g_per_cm3": 5.705, "youngs_modulus_gpa": 90.568, "mean_coordination": 5.0, "mean_bond_length_angstrom": 1.845, "formation_energy_ev_per_atom": -2.986, "bulk_modulus_gpa": 53.638, "shear_modulus_gpa": 37.161, "failures": [], "structure_from_the_learned_potential": {"cubic_cell_side_angstrom": 11.241, "positions_angstrom": {"O": [[9.027, 3.356, 1.252], [4.44, 4.355, 6.829], [9.767, 6.915, 7.686], [1.826, 3.823, 7.006], [8.986, 0.248, 10.103], [8.257, 0.717, 1.718], [10.858, 5.373, 5.54], [1.828, 3.43, 10.889], [3.757, 2.924, 8.752], [5.794, 7.12, 0.237], [6.374, 7.256, 8.49], [0.3, 6.643, 9.508], [2.465, 9.457, 6.117], [3.58, 10.882, 4.087], [8.282, 4.797, 6.193], [6.154, 4.552, 4.726], [0.353, 8.139, 5.619], [4.771, 6.75, 5.875], [2.617, 5.721, 9.98], [5.734, 9.884, 2.263], [5.563, 0.406, 5.763], [8.613, 4.359, 3.677], [4.091, 4.701, 0.494], [7.996, 4.817, 9.061], [6.801, 9.839, 10.325], [7.511, 7.391, 6.017], [2.898, 8.173, 3.891], [8.475, 7.09, 10.354], [5.316, 5.04, 9.342], [10.882, 2.644, 6.027], [0.581, 7.182, 3.145], [5.769, 3.635, 2.207], [4.242, 9.472, 0.108], [9.776, 0.878, 4.378], [7.779, 2.506, 10.293], [2.281, 1.49, 5.807], [5.06, 9.188, 5.049], [6.85, 9.753, 7.16], [10.501, 9.5, 3.452], [8.815, 9.061, 8.658], [7.097, 4.959, 0.378], [1.543, 0.891, 0.207], [10.565, 0.067, 1.408], [1.15, 1.737, 8.946], [1.836, 5.32, 1.478], [4.076, 3.075, 4.315], [0.378, 9.088, 8.042], [6.967, 6.082, 2.593], [4.292, 5.849, 3.077], [8.994, 0.149, 7.196], [3.004, 7.567, 1.332], [3.492, 0.471, 7.893], [10.324, 8.578, 11.016], [2.387, 5.337, 4.651], [1.655, 9.747, 1.058], [5.87, 1.283, 3.293], [6.32, 0.511, 8.651], [7.985, 8.663, 1.237], [8.91, 2.639, 7.868], [9.509, 7.32, 4.37], [7.715, 10.406, 3.973], [1.338, 0.414, 2.88], [10.685, 2.289, 10.82], [6.347, 3.075, 8.062], [1.255, 3.001, 3.848], [2.099, 7.264, 7.683], [4.542, 9.148, 7.711], [2.246, 8.314, 10.129], [3.566, 1.87, 2.3], [7.776, 2.44, 5.317], [9.539, 6.459, 1.382]], "Si": [[10.902, 8.083, 4.129], [2.532, 4.8, 0.086], [4.97, 3.884, 8.287], [2.78, 8.827, 0.33], [4.893, 2.536, 2.979], [7.642, 4.011, 4.93], [1.871, 6.965, 9.299], [7.771, 3.22, 8.832], [1.373, 8.491, 6.848], [1.005, 2.107, 10.548], [3.417, 9.394, 4.781], [0.956, 11.168, 1.367], [9.093, 7.778, 0.48]], "Ta": [[2.468, 2.048, 7.671], [7.961, 10.696, 8.766], [9.025, 1.675, 0.24], [6.087, 9.058, 0.559], [9.279, 1.717, 6.224], [9.319, 10.98, 3.047], [5.163, 10.934, 7.434], [2.353, 6.61, 2.848], [4.366, 5.093, 5.112], [6.862, 6.065, 9.883], [5.865, 10.773, 3.971], [10.369, 8.114, 9.111], [5.464, 5.45, 1.567], [9.164, 6.444, 6.028], [2.464, 1.53, 3.873], [5.914, 8.052, 6.842], [8.425, 5.026, 1.89], [0.871, 4.052, 5.429]]}}, "structure_relaxed_by_dft": {"cubic_cell_side_angstrom": 11.147, "positions_angstrom": {"O": [[8.731, 3.325, 1.238], [4.036, 4.023, 6.8], [9.634, 6.827, 7.64], [1.5, 4.038, 7.109], [9.067, 0.377, 9.846], [8.275, 0.592, 1.542], [10.669, 5.202, 5.354], [1.878, 3.179, 11.146], [3.703, 2.996, 8.979], [5.808, 7.268, 0.083], [6.411, 7.394, 8.451], [0.312, 6.451, 9.391], [2.439, 9.363, 6.093], [3.541, 10.921, 4.133], [8.246, 4.605, 6.295], [6.051, 4.577, 4.972], [0.428, 7.877, 5.668], [4.608, 6.656, 6.029], [2.544, 5.377, 9.881], [5.665, 9.903, 2.189], [5.642, 0.481, 5.656], [8.366, 4.431, 3.745], [4.117, 4.588, 0.582], [7.919, 4.751, 8.957], [6.888, 9.988, 10.21], [7.338, 7.145, 5.947], [2.829, 8.197, 3.799], [8.501, 7.002, 10.253], [5.21, 5.212, 9.079], [10.737, 2.541, 5.95], [0.523, 7.116, 3.131], [5.918, 3.888, 2.284], [4.295, 9.438, 11.13], [9.69, 0.94, 4.162], [7.56, 2.495, 10.155], [2.201, 2.023, 5.666], [5.007, 9.138, 4.984], [6.851, 9.718, 7.007], [10.5, 9.461, 3.701], [8.812, 9.02, 8.654], [6.785, 5.081, 0.328], [1.514, 0.554, 0.036], [10.614, 10.787, 1.441], [1.209, 1.858, 8.903], [1.839, 5.383, 1.462], [4.093, 3.123, 4.193], [0.436, 8.914, 8.071], [6.703, 6.309, 2.54], [4.196, 5.772, 3.226], [9.097, 11.12, 6.945], [3.539, 7.325, 1.401], [3.517, 0.782, 7.537], [10.361, 8.333, 11.05], [2.26, 5.342, 4.627], [1.883, 9.414, 1.216], [5.891, 1.374, 3.15], [6.36, 0.597, 8.496], [7.998, 8.642, 1.226], [8.691, 2.404, 7.753], [9.381, 7.291, 4.408], [7.668, 10.309, 3.894], [1.484, 0.474, 2.715], [10.644, 2.229, 10.914], [6.189, 3.127, 7.907], [1.204, 3.071, 3.601], [2.201, 7.12, 7.68], [4.517, 9.209, 7.681], [2.348, 7.945, 10.207], [3.64, 2.042, 2.143], [7.612, 2.339, 5.213], [9.252, 6.258, 1.461]], "Si": [[10.82, 7.976, 4.22], [2.554, 4.616, 0.176], [4.825, 3.904, 8.252], [3.005, 8.574, 0.387], [4.984, 2.697, 2.836], [7.509, 3.935, 5.024], [1.899, 6.707, 9.253], [7.622, 3.169, 8.67], [1.427, 8.338, 6.875], [1.042, 1.955, 10.535], [3.369, 9.392, 4.738], [1.083, 10.834, 1.344], [9.049, 7.612, 0.553]], "Ta": [[2.476, 2.407, 7.624], [8.012, 10.676, 8.559], [8.876, 1.707, 0.134], [6.153, 9.166, 0.495], [9.164, 1.591, 6.04], [9.312, 10.786, 2.947], [5.123, 10.97, 7.332], [2.301, 6.524, 2.947], [4.256, 5.062, 5.143], [6.82, 6.064, 9.746], [5.852, 10.789, 3.9], [10.288, 7.942, 9.126], [5.205, 5.882, 1.5], [9.064, 6.288, 5.997], [2.517, 1.704, 3.71], [5.885, 8.06, 6.773], [8.004, 4.901, 1.937], [0.816, 3.91, 5.353]]}}, "run_times": ["melt and quench on the learned potential PET-MAD-S 1.6 (with VASP's single points, to correct its pressure), 6 runs (98 to 102 atoms): 6,435 to 6,828 s each on 4 vCPUs (AMD EPYC).", "r²SCAN+rVV10 relaxation in VASP, 6 runs (98 to 102 atoms): 560 to 1,610 s each on 16 vCPUs (AMD EPYC).", "r²SCAN response to a field in VASP, 4 runs (98 to 102 atoms): 1,042 to 2,928 s each on 16 vCPUs (AMD EPYC, Intel Xeon).", "r²SCAN+rVV10 force constants in VASP, 4 runs (98 to 102 atoms): 565 to 1,143 s each on 16 vCPUs (AMD EPYC, Intel Xeon).", "r²SCAN+rVV10 elastic constants in VASP, 6 runs (98 to 102 atoms): 861 to 2,940 s each on 16 vCPUs (AMD EPYC).", "HSE06 levels in VASP, 4 runs (98 to 102 atoms): 181 to 257 s each on 16 vCPUs (AMD EPYC, Intel Xeon).", "r²SCAN optical spectrum in VASP, 4 runs (98 to 102 atoms): 691 to 1,094 s each on 16 vCPUs (AMD EPYC).", "r²SCAN response to a field in VASP (again, by damped steps, as the Born charges had missed their sum rule), 3 runs (98 to 102 atoms): 2,968 to 4,446 s each on 16 vCPUs (AMD EPYC)."]}